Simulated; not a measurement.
{"formula": "Sn6Te5S", "space_group": "C2/m", "property": "band gap", "method": {"name": "HSE06, without phonons or spin–orbit coupling, but for the values that name the coupling", "program": "dft", "known_error": "In our tests HSE06 closed several narrow gaps, of up to 0.3 eV, and an optical one of 0.75 eV. A zero can also be false where the real crystal has a lower symmetry."}, "notes": ["The calculation keeps the crystal's symmetry, so it could miss a gap that needs orbitals or charges to order, or atoms to pair."], "caution": "The crystal's structure or ground state is in some doubt; see the notes after the results.", "structure": {"cell": {"a": 7.634, "b": 13.263, "c": 7.646, "beta": 109.66}, "sites": [["Sn", "4i", 0.2651, 0, 0.7413], ["Sn", "8j", 0.2385, 0.3415, 0.7405], ["Te", "2a", 0, 0, 0], ["Te", "4g", 0, 0.3251, 0], ["Te", "4h", 0, 0.1648, 0.5], ["S", "2d", 0, 0.5, 0.5]], "relaxed_in": "r²SCAN+rVV10", "starting_structure": "a calculated one from the Alexandria database"}, "values": {"band_gap_eV": 0.0, "band_gap_with_spin_orbit_eV": 0.0}, "ground_state": {"method": "r²SCAN+rVV10", "program": "dft", "energy_above_hull_meV_per_atom": 37, "band_gap_eV": 0.0, "band_gap_with_spin_orbit_eV": 0.0, "magnetic_order": "none"}, "notes_on_the_results": {"notes": ["The bands touch, cross or nearly do, so any gap is under 0.05 eV.", "The band edges aren't followed once the gap has closed, so how far the bands overlap or have crossed is unknown.", "When HSE06 is made self-consistent with spin–orbit coupling, any gap is still under 0.05 eV.", "The remaining notes are on the crystal's structure and ground state.", "The ground state's bands, in r²SCAN+rVV10, touch or overlap only slightly, and that functional can close a real gap."]}, "run_times": {"this_property": ["HSE06 single point with band energies (12 atoms, 36 k-points, bands at 5 k-points): 3.1 min on 16 vCPUs (AMD EPYC).", "HSE06+SOC single point with band energies (12 atoms, 36 k-points, bands at 1 k-point): 11 min on 32 vCPUs (AMD EPYC).", "Together these used 6.9 vCPU-hours."]}}